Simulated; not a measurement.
{"formula": "BiSbTe3", "space_group": "P2/m", "property": "a dopant's or impurity's charge states, levels and formation energy", "of": {"defect": "N on Te's site", "site": ["Te", "2n", 0.2771, 0.5, 0.3604]}, "series": ["Guests on Te's site in BiSbTe3 (P2/m)", "N on Te's site in different crystals"], "results": {"r²SCAN+rVV10": {"method": {"name": "r²SCAN+rVV10 supercell at one k-point, searched from several starting structures in PBEsol, corrected for its size, and set against HSE06's band edges, with the energies of the states that are stable or nearly so from a larger supercell of 100 atoms at four k-points", "program": "VASP 6.6.1 for the supercells and the alignment of the band edges, and our DFT code for the host's permittivities, gap in HSE06 and competing phases, with our own scripts for the search, the relaxations and the size correction", "known_error": "As it's run here, 23 levels of single acceptors were 0.20 eV from measured ones on average, or 48% of their mean depth, and mostly too deep. It gave no value for 1 more, which may be the harder ones. For impurities of all sorts it missed our pass mark in Ge, since it lacked over a fifth of the levels and it often mistook the change from one guest to another: 29 levels were 24% of the gap off on average, and mostly too high. The tests of the method as it's run here weren't blind: the calculation, and our rules for which values count, were refined after results on those cases had been seen, though nothing was fitted to them. With earlier builds and no larger supercell, a blind test missed our pass mark on 15 acceptors, whose depths were 0.20 eV from measured ones on average (75% of the mean depth), and mostly too large. Formation energies were checked only for 8 interstitial 3d metals in Si, and were 0.43 eV (16%) from measured ones on average, and mostly too low.", "formation_energies": "They are VASP's, all raised by 0.13 eV, which is our DFT code's difference from it on single points at a charge of −1, each with its own elements. That is because VASP's PAW files here are lighter."}, "values": {"host_band_gap_in_HSE06_eV": 0.6, "stable_charges": [0, -1], "transition_levels": [{"charges": "0/-1", "rests_on": "a hydrogen-like model with r²SCAN's band mass", "above_valence_band_eV": 0.0, "below_conduction_band_eV": 0.6, "kind": "shallow acceptor"}], "formation_energy_with_fermi_level_at_valence_band_top_eV": {"+1": 4.1, "0": 3.42, "-1": 3.42}, "formation_energy_with_fermi_level_in_mid_gap_eV": 3.11, "growth_for_these_energies": {"favours_the_defect": "most", "chemical_potentials_from_elements_at_0_K_eV": {"N": -1.03, "Te": -0.22}, "in_equilibrium_with": ["N₂ gas at 1000 K and 1 bar", "elemental Sb", "solid Sb₂Te₃ from the Materials Project"]}}, "bader_charges": {"method": "Bader's partition of r²SCAN+rVV10's density in our DFT code, on VASP's structures and spins, in units of e. They are usually much smaller than formal charges.", "by_the_cell's_charge": {"−1": {"guest": -1.39, "atom_that_it_replaces": -0.41, "nearest_neighbours": [{"element": "Bi", "count": 2, "mean_charge": 1.01, "in_the_perfect_crystal": 0.77}, {"element": "Sb", "count": 1, "mean_charge": 0.96, "in_the_perfect_crystal": 0.6}]}}}, "second_code": {"method": "Our DFT code repeated the stable states in r²SCAN+rVV10 as single points on VASP's structures and spins, with its own PAW files and its own energies of the elements. It then searched each for a lower electronic state, with the spin free and the atoms held. The structures, the band edges, any change in a larger supercell and any hydrogen-like estimate are taken from the first calculation, so those aren't checked.", "formation_energy_from_the_elements_in_mid_gap": {"VASP_eV": 2.17, "dft_eV": 2.3, "difference_as_percent": 6.2}, "search_by_charge": {"−1": "It found no state more than 0.05 eV lower."}}}, "HSE06": {"method": {"name": "HSE06 supercell at one k-point, with the atoms relaxed from where r²SCAN+rVV10 left them after a search in PBEsol, and corrected for its size, with r²SCAN+rVV10's changes of energy in a larger supercell of 100 atoms at four k-points", "program": "Our DFT code, after the semilocal runs in VASP 6.6.1, with our own scripts for the search, the relaxations and the size correction", "known_error": "As it's run here, 22 levels of single acceptors were 0.12 eV from measured ones on average, or 29% of their mean depth. It gave no value for 2 more, which may be the harder ones. For impurities of all sorts it missed our pass mark in Ge, since it lacked over a fifth of the levels and it often mistook the change from one guest to another: 30 levels were 24% of the gap off on average, and mostly too high. The tests of the method as it's run here weren't blind: the calculation, and our rules for which values count, were refined after results on those cases had been seen, though nothing was fitted to them."}, "values": {"host_band_gap_eV": 0.63, "stable_charges": [0, -1], "transition_levels": [{"charges": "0/-1", "rests_on": "a hydrogen-like model with r²SCAN's band mass", "above_valence_band_eV": 0.0, "below_conduction_band_eV": 0.63, "kind": "shallow acceptor"}]}}, "DD-RSH-CAM": {"method": {"name": "DD-RSH-CAM supercell at one k-point, with the atoms relaxed from where r²SCAN+rVV10 left them after a search in PBEsol, and corrected for its size, with r²SCAN+rVV10's changes of energy in a larger supercell of 100 atoms at four k-points", "program": "Our DFT code, after the semilocal runs in VASP 6.6.1, with our own scripts for the search, the relaxations and the size correction", "known_error": "As it's run here, 20 levels of single acceptors were 0.53 eV from measured ones on average, or 122% of their mean depth, and mostly too deep. We count that as a miss. It gave no value for 4 more, which may be the harder ones. For impurities of all sorts it missed our pass mark in Ge, since it lacked over a fifth of the levels and it often mistook the change from one guest to another: 30 levels were 23% of the gap off on average, and mostly too high. The tests of the method as it's run here weren't blind: the calculation, and our rules for which values count, were refined after results on those cases had been seen, though nothing was fitted to them."}, "values": {"host_band_gap_eV": 0.47, "stable_charges": [0, -1], "transition_levels": [{"charges": "0/-1", "rests_on": "a hydrogen-like model with r²SCAN's band mass", "above_valence_band_eV": 0.0, "below_conduction_band_eV": 0.47, "kind": "shallow acceptor"}]}}}, "agreement": "The functionals r²SCAN+rVV10, HSE06 and DD-RSH-CAM agree that this defect can turn negative (an acceptor level), and that it is stable at a charge of 0 and −1. A level counts here however deep it is, and needn't dope the crystal. The one level that can be compared is (0/−1): r²SCAN+rVV10, HSE06 and DD-RSH-CAM make it shallow by the same hydrogen-like model, and differ by under 1% of the gap. These results aren't independent: the hybrids start from r²SCAN+rVV10's structures and spins, or from each other's, and try no other charge, and r²SCAN+rVV10 takes HSE06's band edges.", "formation_energy_from_the_elements_in_mid_gap": {"about": "The guest comes from its element at 0 K, and any atom that it replaces returns to its own, so no compound limits their chemical potentials. The Fermi level is in the middle of HSE06's gap, and each method has its own lowest charge there. The elements have r²SCAN's structures and magnetic orders in each method, but for weak moments and moves worth under 0.05 eV, and any change that r²SCAN found in a larger supercell is added in each. Unless it's noted otherwise, the r²SCAN and rev-vdW-DF2 values are VASP's, shifted by our DFT code's difference from it on single points in r²SCAN. The HSE06 value comes from the same code and supercells as its levels, with no dispersion forces. The rev-vdW-DF2 value comes from single points in VASP on r²SCAN's structures and spins, at each charge within 0.5 eV of the lowest in r²SCAN. HSE06's and rev-vdW-DF2's formation energies haven't been checked against measurements.", "r²SCAN+rVV10": {"program": "VASP, shifted towards our DFT code", "charge": -1, "energy_eV": 2.3}, "HSE06": {"program": "our DFT code", "charge": -1, "energy_eV": 2.54, "by_charge_with_fermi_level_at_valence_band_top_eV": {"−1": 2.85}}, "rev-vdW-DF2": {"program": "VASP, shifted towards our DFT code", "charge": -1, "energy_eV": 2.19}, "agreement": {"on_the_sign": "they agree", "spread_eV": 0.35, "spread_as_percent_of_the_mean_size": 15}}, "explaining_quantities": {"about": "These are for the first supercell, and the charges that came out stable, except those whose energy is only an estimate. Each functional relaxes from the last one's structure, and stops once it's predicted to gain under 8 meV more (16 in r²SCAN, after its first step), so distances may be a few hundredths of an Å off its own minimum, or still the last one's. One k-point can split bonds that should be equal, by as much as 6% for a soft centre in a narrow gap, and so a splitting of that size doesn't show a real distortion. A guest's move off its site may be false too. Orbitals are Kohn–Sham ones at the supercell's one k-point, which misses the band edges, and count from that functional's own valence-band top with no correction for the cell's charge, so they aren't transition levels. The nearest atoms needn't all be bonded.", "host_band_edges_on_r²SCAN+rVV10's_structure_with_the_mean_potentials_aligned": {"r²SCAN+rVV10": {"valence_band_top_eV": 0.0, "conduction_band_bottom_eV": 0.44}, "HSE06": {"valence_band_top_eV": -0.16, "conduction_band_bottom_eV": 0.44}}, "host_static_permittivity_in_r²SCAN_principal_values": [27.1, 157.0, 159.9], "r²SCAN+rVV10": {"moments_and_shares": "within VASP's atomic spheres", "nearest_atoms_of_the_replaced_atom_Å": {"Sb": [3.02], "Bi": [3.05, 3.06]}, "by_charge": {"-1": {"nearest_atoms_Å": {"Sb": [2.08], "Bi": [2.27, 2.28]}, "guest_off_its_site_Å": 0.98, "largest_move_of_a_host_atom_Å": 0.43, "the_cell's_moment_μB": 0, "highest_filled_orbital": {"eV": -0.23, "percent_on_the_guest": 1}, "lowest_empty_orbital": {"eV": 0.61, "percent_on_the_guest": 2}}}}, "HSE06": {"moments_and_shares": "Hirshfeld's and Voronoi's, in our DFT code", "nearest_atoms_of_the_replaced_atom_Å": {"Sb": [2.99], "Bi": [3.04, 3.06]}, "by_charge": {"-1": {"nearest_atoms_Å": {"Sb": [2.05], "Bi": [2.26, 2.27]}, "guest_off_its_site_Å": 0.98, "largest_move_of_a_host_atom_Å": 0.45, "the_cell's_moment_μB": 0, "highest_filled_orbital": {"eV": -0.23, "percent_on_the_guest": 1}, "lowest_empty_orbital": {"eV": 0.89, "percent_on_the_guest": 2}}}}, "DD-RSH-CAM": {"moments_and_shares": "Hirshfeld's and Voronoi's, in our DFT code", "nearest_atoms_of_the_replaced_atom_Å": {"Sb": [3.01], "Bi": [3.05, 3.06]}, "by_charge": {"-1": {"nearest_atoms_Å": {"Sb": [2.05], "Bi": [2.26, 2.26]}, "guest_off_its_site_Å": 0.99, "largest_move_of_a_host_atom_Å": 0.45, "the_cell's_moment_μB": 0, "highest_filled_orbital": {"eV": -0.25, "percent_on_the_guest": 1}, "lowest_empty_orbital": {"eV": 0.7, "percent_on_the_guest": 3}}}}}, "structure": {"host": {"relaxed_in": "r²SCAN+rVV10", "relaxed_by": "our DFT code", "cell": {"a": 7.526, "b": 4.339, "c": 10.692, "beta": 103.61}, "sites": [["Bi", "2m", 0.3967, 0, 0.1951], ["Sb", "2n", 0.1013, 0.5, 0.8084], ["Te", "1a", 0, 0, 0], ["Te", "1e", 0.5, 0.5, 0], ["Te", "2m", 0.2064, 0, 0.646], ["Te", "2n", 0.2771, 0.5, 0.3604]], "starting_structure": "an ordered model of a disordered alloy, made by putting other elements into a structure from the Materials Project or the Crystallography Open Database and relaxing it with the learned potential PET-OMat"}, "defect_in_r²SCAN+rVV10": {"supercell_vectors_Å": [[-7.526, 8.678, 0.004], [5.016, 4.339, 10.388], [2.51, 8.678, -10.393]], "the_16_nearest_atoms_from_the_guest_by_charge_Å": {"-1": [["Sb", -1.95, 0.01, -0.7], ["Bi", 1.12, -1.84, -0.69], ["Bi", 1.14, 1.85, -0.7], ["Te", -1.16, -2.25, -2.83], ["Te", -1.16, 2.22, -2.86], ["Te", 2.66, -0.02, -2.83], ["Te", -3.45, -2.19, 0.92], ["Te", -3.47, 2.16, 0.93], ["Te", 0.05, 4.24, 0.97], ["Te", 0.08, -4.29, 0.98], ["Te", 3.91, 2.07, 0.9], ["Te", 3.92, -2.13, 0.9], ["Te", -1.2, 2.11, 3.87], ["Te", -1.17, -2.13, 3.9], ["Te", 2.63, -0.06, 3.88], ["Sb", 0.09, -0.03, -4.81]]}}}, "notes": {"on all the methods": ["Charges from +1 to −1 were calculated, in a supercell of 50 atoms whose images lie 11.5 Å apart. There, at one mean-value k-point, away from Γ, VASP relaxed 57 defect structures with PBEsol, and then, with r²SCAN+rVV10, the best at each charge that the defect held. A relaxation stops, often at its first step in the second functional, once it is predicted to gain under 4 meV more in the first or 8 meV in the second (16 after its first step), and that gain is counted. One that runs out of steps may have up to 50 meV left. The size correction (after Kumagai and Oba) uses a static permittivity of 27 to 160 by axis. Across a direct gap of only 0.47 eV that permittivity may be too large, and so the correction too small. It may also be unconverged. Of the structures in PBEsol, 4 began from random distortions on the reported site, at a charge of −1. Where PBEsol left other forms near the best there, the lowest few were relaxed in r²SCAN+rVV10 too. Last, three in PBEsol began from the best structure of a nearby charge. That stage found no clearly lower state that is counted. Each of three sites of Te had its own search through the charges. The numbers here are for the site Te4, on which the defect costs least in r²SCAN+rVV10, to within 0.05 eV, at a charge of −1. Of the four sites that Te has, only three were calculated.", "The levels on the other sites are only for information, and are from r²SCAN+rVV10's energies in the first supercell, counted from HSE06's valence-band top. On Te1 it costs 0.24 eV more in mid-gap, and has (0/−1) shallow, under 0.01 eV from the valence-band top by a hydrogen-like model. On Te2 it costs 0.47 eV more in mid-gap, and has (0/−1) shallow, under 0.01 eV from the valence-band top by a hydrogen-like model.", "Only the nearest neighbours are listed, so longer bonds may be left out.", "An element's sites are numbered in the order in which the structure lists them.", "Every value leaves out spin–orbit coupling, which in r²SCAN+rVV10 narrows the host's gap by 0.35 eV (78%).", "The host was relaxed with its symmetry kept. On a coarser k-mesh that both codes took, VASP's gap with the supercell's PAW files differs from our DFT code's in HSE06 by −0.069 eV (−11.4%), and in DD-RSH-CAM by −0.055 eV (−11.9%). The conduction-band bottom is set by our DFT code's gap, so depths below it from VASP's cells would change by as much against VASP's own.", "DD-RSH-CAM's share of exact exchange comes from the electronic permittivity in r²SCAN, and wasn't made self-consistent. Fitted to the screening in the random-phase approximation on r²SCAN's bands, its inverse range is 1.17 Å⁻¹.", "Spin–orbit coupling closes the host's gap in r²SCAN, or nearly does, and may invert its bands, so that gap's change may understate how far the edges move.", "The search can still miss a lower structure. In 91 settled defects of a random sample, twelve further random starting structures at each charge that they held lowered the least energy at some Fermi level by over 0.1 eV in 11, in r²SCAN's first supercell. The median of those falls was 0.4 eV (17% of the gap), and the largest 1.9 eV. Counting unstable charges too, 27 of 424 states fell by over 0.1 eV. This record's values include no such further random structures.", "To scale any error here, 0.1 eV is 17% of this crystal's gap in HSE06. The tests and other runs of ours that the methods' notes cite mostly used earlier builds of the programs."], "on r²SCAN+rVV10": ["Aligned by the mean electrostatic potential, HSE06's valence-band top lies 0.16 eV below r²SCAN+rVV10's, and its conduction-band bottom 0.01 eV above r²SCAN+rVV10's, whose gap is 0.44 eV with the supercell's settings. Unless it is said below, a deep level stays put while those edges move, so its depth changes by that edge's shift.", "With r²SCAN+rVV10, VASP also relaxed the states that are stable or nearly so in a larger supercell, of 100 atoms whose images lie 15.1 Å apart, and corrected them likewise. That changed their energies by +0.04 eV at −1. In that cell they and the perfect crystal were last relaxed with four k-points in place of one, which by itself changed their energies by up to 0.01 eV. The results include those changes, while the structures are the first cell's. Any other charge takes the change of the nearest one that was repeated. Counting from the valence-band top, the first cell alone gave (0/−1) shallow, under 0.01 eV from the valence-band top by a hydrogen-like model.", "The level (0/−1) is shallow: no deeper state of its hole was found by a search that began in PBEsol, and a hydrogen-like model with a calculated band mass of 0.17 free-electron masses binds it by under 0.01 eV. No positive state was found to be stable in the gap (though the crossing (+1/−1) lies only 0.34 eV inside the valence band).", "At a charge of −1, it has 1 Sb at 2.08 Å and 2 Bi at 2.28 Å, where Te had 1 Sb at 2.99 Å and 2 Bi at 3.06 Å, and lies 1.0 Å off the site.", "At a charge of +1 it or the atoms near it can rearrange, but the best such structure that was found misses being stable by 0.68 eV where it comes nearest: it has 1 Te at 2.11 Å, 1 Sb at 2.12 Å and 1 Bi at 2.35 Å, where Te had 1 Sb at 2.99 Å and 2 Bi at 3.06 Å (of which 1 Bi is now 4.40 Å away), and lies 1.1 Å off the site, and one Sb atom has moved 0.9 Å towards the defect's site.", "These energies put the crystal 2 meV per atom above its competing phases of other formulas, which is within the functional's error, so it is taken as level with them, which narrows the chemical potentials' range or fixes them.", "N₂ is taken as no richer than at 1000 K and 1 bar, and all else is at 0 K.", "The chemical potentials rest on energies at 0 K in r²SCAN+rVV10, by our DFT code, of the elements, the host and any competing phases, each relaxed within its symmetry and searched for lower magnetic states in small cells. Those phases were picked from lists of known and predicted crystals by earlier calculations and learned potentials' estimates, so one may have been missed. Unmeasured cells that seem to be only the host with a little of the guest weren't counted."], "on HSE06": ["Our DFT code then relaxed the perfect cell and four of the defect's structures in HSE06, on the same lattice but without dispersion forces. The perfect cell's atoms moved by up to 0.05 Å, which gained 0.05 eV, and the defect's structures were given the same moves beforehand. The valence-band top and the gap of 0.63 eV are HSE06's by our DFT code for the crystal's own cell, whose atoms were relaxed likewise, but on a k-mesh and with its symmetry kept. That widened the gap by 0.03 eV.", "At each structure's end our DFT code searched for a lower electronic state, with the net spin free. The atoms were held in that search, so it can miss a state that is lower only once they have moved. For the states that count it found none more than 0.03 eV lower.", "With r²SCAN+rVV10, VASP also relaxed the states that are stable or nearly so in a larger supercell, of 100 atoms whose images lie 15.1 Å apart, and corrected them likewise. That changed their energies by +0.04 eV at −1. In that cell they and the perfect crystal were last relaxed with four k-points in place of one, which by itself changed their energies by up to 0.01 eV. HSE06 wasn't run in that cell, and its energies at those charges are given the same changes. Any other charge takes the change of the nearest one that was repeated.", "As the Fermi level rises through the gap, the defect's charge goes from 0 to −1. (0/−1) is shallow: no deeper state of its hole was found, and a hydrogen-like model with a calculated band mass of 0.17 free-electron masses binds it by under 0.01 eV. No positive state was found to be stable in the gap (though the crossing (+1/−1) lies only 0.27 eV inside the valence band).", "Counting from the valence-band top, the study from r²SCAN+rVV10's energies, in HSE06's gap of 0.60 eV on r²SCAN's structure, has (0/−1) shallow, under 0.01 eV from the valence-band top by a hydrogen-like model.", "At a charge of −1, it has 1 Sb at 2.05 Å and 2 Bi at 2.26 Å, where Te had 1 Sb at 2.96 Å and 2 Bi at 3.06 Å, and lies 1.0 Å off the site.", "At a charge of +1 it can rearrange, but the best such structure that was found misses being stable by 0.54 eV where it comes nearest: it has 1 Te at 2.08 Å, 1 Sb at 2.09 Å and 1 Bi at 2.32 Å, where Te had 1 Sb at 2.96 Å and 2 Bi at 3.06 Å (of which 1 Bi is now 4.41 Å away), and lies 1.1 Å off the site, and one Sb atom has moved 1.0 Å towards the defect's site.", "The defect's own relaxation in HSE06 gained 0.09 eV at +1, 0.09 eV at 0 and 0.03 eV at −1.", "These further numbers aren't settled. Another state at a charge of 0 isn't counted, since some of the charge is in a band. If it is counted, then by HSE06's own states, at +1, 0 and −1, (0/−1) lies 0.12 eV inside the valence band. The energy of so spread a hole depends on the cell. At its one k-point, the perfect crystal's highest filled level lies 0.21 eV below the valence-band top, and the hole gains up to 0.08 eV by exchange with itself.", "A shallow level's depth isn't the hybrid's own, since the model takes the mass and permittivity that the study in r²SCAN used."], "on DD-RSH-CAM": ["Our DFT code then relaxed the perfect cell and four of the defect's structures in DD-RSH-CAM, on the same lattice but without dispersion forces. The perfect cell's atoms moved by up to 0.02 Å, which gained 0.00 eV, and the defect's structures were given the same moves beforehand. The valence-band top and the gap of 0.47 eV are DD-RSH-CAM's by our DFT code for the crystal's own cell, whose atoms were relaxed likewise, but on a k-mesh and with its symmetry kept. That widened the gap by 0.01 eV. DD-RSH-CAM's share of exact exchange falls from 100% at short range to 3% at long range, which is the inverse of the crystal's electronic permittivity, and is half way between at 0.4 Å.", "At each structure's end our DFT code searched for a lower electronic state, with the net spin free. The atoms were held in that search, so it can miss a state that is lower only once they have moved. For the states that count it found none more than 0.03 eV lower.", "With r²SCAN+rVV10, VASP also relaxed the states that are stable or nearly so in a larger supercell, of 100 atoms whose images lie 15.1 Å apart, and corrected them likewise. That changed their energies by +0.04 eV at −1. In that cell they and the perfect crystal were last relaxed with four k-points in place of one, which by itself changed their energies by up to 0.01 eV. DD-RSH-CAM wasn't run in that cell, and its energies at those charges are given the same changes. Any other charge takes the change of the nearest one that was repeated.", "As the Fermi level rises through the gap, the defect's charge goes from 0 to −1. (0/−1) is shallow: no deeper state of its hole was found, and a hydrogen-like model with a calculated band mass of 0.17 free-electron masses binds it by under 0.01 eV. No positive state was found to be stable in the gap (though the crossing (+1/−1) lies only 0.39 eV inside the valence band).", "Counting from the valence-band top, the study from r²SCAN+rVV10's energies, in HSE06's gap of 0.6 eV, has (0/−1) shallow, under 0.01 eV from the valence-band top by a hydrogen-like model.", "At a charge of −1, it has 1 Sb at 2.05 Å and 2 Bi at 2.26 Å, where Te had 1 Sb at 2.98 Å and 2 Bi at 3.06 Å, and lies 1.0 Å off the site.", "At a charge of +1 it can rearrange, but the best such structure that was found misses being stable by 0.78 eV where it comes nearest: it has 1 Sb at 2.09 Å, 1 Te at 2.09 Å and 1 Bi at 2.33 Å, where Te had 1 Sb at 2.98 Å and 2 Bi at 3.06 Å (of which 1 Bi is now 4.40 Å away), and lies 1.1 Å off the site, and one Sb atom has moved 1.0 Å towards the defect's site.", "The defect's own relaxation in DD-RSH-CAM gained 0.03 eV at +1, 0.03 eV at 0 and 0.02 eV at −1.", "These further numbers aren't settled. Another state at a charge of 0 isn't counted, since some of the charge is in a band. If it is counted, then by DD-RSH-CAM's own states, at +1, 0 and −1, (0/−1) lies 0.16 eV inside the valence band. The energy of so spread a hole depends on the cell. At its one k-point, the perfect crystal's highest filled level lies 0.23 eV below the valence-band top, and the hole gains up to 0.06 eV by exchange with itself.", "A shallow level's depth isn't the hybrid's own, since the model takes the mass and permittivity that the study in r²SCAN used."]}, "run_times": ["HSE06 single point, with a search for lower states, in our DFT code (50 atoms): 1,669 s on 8 vCPUs (Intel Xeon).", "HSE06 relaxation, with a search for lower states, in our DFT code, 5 runs (50 atoms): 426 to 2,048 s each on 8 vCPUs (AMD EPYC, Intel Xeon).", "HSE06 band edges of the host in our DFT code, 2 runs (10 atoms): 19 to 22 s each on 16 vCPUs (AMD EPYC).", "HSE06 relaxation of the host's own cell in our DFT code (10 atoms): 47 s on 8 vCPUs (AMD EPYC).", "DD-RSH-CAM single point, with a search for lower states, in our DFT code (50 atoms): 693 s on 8 vCPUs (Intel Xeon).", "DD-RSH-CAM relaxation, with a search for lower states, in our DFT code, 5 runs (50 atoms): 653 to 6,377 s each on 8 vCPUs (AMD EPYC, Intel Xeon).", "DD-RSH-CAM band edges of the host in our DFT code, 2 runs (10 atoms): 22 to 25 s each on 16 vCPUs (AMD EPYC).", "DD-RSH-CAM relaxation of the host's own cell in our DFT code (10 atoms): 58 s on 8 vCPUs (AMD EPYC).", "HSE06 single point of a reference in our DFT code, 2 runs (2 to 3 atoms): 8 to 46 s each on 8 vCPUs (AMD EPYC).", "r²SCAN+rVV10 single point, with a search for lower states, in our DFT code, 2 runs (50 atoms): 223 to 278 s each on 8 vCPUs (Intel Xeon).", "r²SCAN+rVV10 single point of a reference in our DFT code, 2 runs (2 to 3 atoms): 3 to 7 s each on 8 vCPUs (AMD EPYC)."]}